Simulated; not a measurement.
{"formula": "ScPd2AgGa2", "space_group": "P-3m1", "property": "orbital make-up of the electronic states", "method": {"name": "r²SCAN, with Löwdin's projections of the states", "program": "our DFT code", "known_error": "In our tests on 61 crystals, our DFT code and VASP agreed within 0.05 eV on a centre and 1 point on a share nine times in ten, but another choice of orbitals often changes a share by 10 to 60% of itself, and typically moves a centre by 0.1 eV, or by 0.3 for an early metal's d and 0.7 for a metal's p."}, "notes": ["Our DFT code projects the states on free atoms' orbitals, made orthogonal by Löwdin's method, and our own script averages over energy, so counts and shares are approximate.", "A shell's centre is the mean energy of the middle 80% of its filled states, over all its element's atoms, and its marks are the means around their 10% and 90% points. Its count includes its share of the bonds, so a formally empty shell has one too.", "Energies are from the Fermi level, and states are counted down to −12 eV, or −17 for Sc 3d, Ga 4s and Ga 4p. A shell may have gaps between its marks, so its centre is a mean and needn't be a level. Weight in a distant band can pull a mark far out, and the centre too.", "Densities of states are of both spins, and are converged to about 5%, except beside narrow peaks and in dips. Those at the Fermi level are averaged over about 0.1 eV, so beside a steep edge they take in its tail.", "The rest of the states lies in shells that aren't named, such as most elements' outer s, or in no orbital, as between the atoms. Most metals' empty p shells aren't projected on, so their neighbours' counts and shares take in part of that weight.", "The d shell of Sc is wide enough to take in part of the neighbours' states, so its weight in the filled states and at the Fermi level can be too high."], "structure": {"cell": {"a": 4.4, "c": 5.853}, "sites": [["Sc", "1a", 0, 0, 0], ["Pd", "2d", "1/3", "2/3", 0.264], ["Ag", "1b", 0, 0, 0.5], ["Ga", "2d", "1/3", "2/3", 0.7387]], "relaxed_in": "r²SCAN", "starting_structure": "a calculated one from the Alexandria database"}, "values": {"filled_shells": {"Sc 3d": {"electrons_per_atom": 1.8, "centre_eV": -2.36, "lower_mark_eV": -6.2, "upper_mark_eV": -0.3}, "Pd 4d": {"electrons_per_atom": 9.3, "centre_eV": -3.52, "lower_mark_eV": -5.2, "upper_mark_eV": -2.2}, "Ag 4d": {"electrons_per_atom": 9.7, "centre_eV": -5.33, "lower_mark_eV": -6.2, "upper_mark_eV": -3.5}, "Ga 4s": {"electrons_per_atom": 1.3, "centre_eV": -6.81, "lower_mark_eV": -8.6, "upper_mark_eV": -1.6}, "Ga 4p": {"electrons_per_atom": 2.4, "centre_eV": -3.23, "lower_mark_eV": -6.3, "upper_mark_eV": -0.6}}, "states_at_the_fermi_level_per_eV_per_atom": 0.42, "mean_states_per_eV_per_atom_in_ranges_from_the_fermi_level": {"−1.5 to 0 eV": 0.43, "−0.3 to 0 eV": 0.39, "0 to 0.3 eV": 0.44, "0 to 1.5 eV": 0.5}, "shares_at_the_fermi_level_percent": {"Ga 4p": 32, "Sc 3d": 31, "Pd 4d": 19, "Ga 4s": 6, "Ag 4d": 3, "the rest": 9}, "states_at_the_fermi_level_per_eV_per_atom_of_its_element": {"Sc 3d": 0.78, "Pd 4d": 0.23, "Ag 4d": 0.086, "Ga 4s": 0.072, "Ga 4p": 0.4}}, "ground_state": {"method": "r²SCAN", "program": "our DFT code", "energy_above_hull_meV_per_atom": 64, "magnetic_order": "none"}, "notes_on_the_results": {"notes": ["Within 1.5 eV of the Fermi level the density of states, per eV and atom and averaged over about 0.1 eV, is highest (0.62) at +0.65 eV. Within 1.5 eV of the Fermi level it is lowest (0.34) at −0.55 eV."]}, "run_times": {"this_property": ["Our DFT code, r²SCAN single point with density of states (6 atoms, 486 k-points, 3,179-point k-mesh for the density of states): 38 s on 4 vCPUs (AMD EPYC)."]}}